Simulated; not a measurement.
{"molecule": "BCl2(OH)", "what": "The cross section and rate for the ionisation of dichloro(hydroxy)borane by electrons, with its polarisability, in the gas", "formula": "HBCl2O", "ligands": {"OH": "hydroxo"}, "about": "Each species is calculated as one molecule in vacuum, in its lowest form found. Molecules are chosen to fill series, and some have never been made.", "series": ["The ions of MCl2(OH), in the gas", "The ions of B(OH)X2, in the gas", "The ions of BCl2X, in the gas", "The ions of BClₙ(OH), in the gas", "The ions of BCl₃₋ₙ(OH)ₙ, in the gas"], "method": {"structure": "The lowest form found of the neutral, a singlet, from starts that the learned potential OrbMol-v2 proposed. It was relaxed in ωB97X-D3(BJ), in PySCF.", "cross_section": "The binary-encounter-Bethe (BEB) model of Kim and Rudd (Phys. Rev. A 50, 3954), a formula with no fitted constant, on the binding and kinetic energies of Hartree–Fock orbitals from PySCF 2.15.1. Those are in def2-TZVP. The level with the largest share (94%) of the orbital that ωB97X-D3(BJ)'s ion lacks is moved to ωB97M-V's vertical ionisation energy, as is any that lies above that, and the others keep Hartree–Fock's energies, which are often too deep. The rates depend strongly on those levels, so they're rougher than the peak. It's the total over all the ions that a collision gives, but leaves out excitation followed by autoionisation. Orbitals of like energies are listed together. Atoms beyond Ne have that basis uncontracted, and SBKJC core potentials, after Huo and Kim (Chem. Phys. Lett. 319, 576). Ionisation from those cores is left out.", "on_G₀W₀'s_levels": "The same sum, on ωB97X-D3(BJ)'s orbitals in that basis, with their binding energies from PySCF's G₀W₀ (density-fitted, by analytic continuation), and with no level moved. Each estimates a band of the photoelectron spectrum, without spin–orbit coupling, though beyond about 20 eV a real band often breaks up into satellites. Levels that DFT puts deeper than 40 eV only keep DFT's energies, and are marked so. A level's make-up is Löwdin's, in the free atoms' orbitals.", "dipole_and_polarisability": "ωB97M-V without its VV10 term, in PySCF, with all electrons in x2c-TZVPPall and diffuse functions. The polarisability is the electronic part alone, from the dipole in small static fields."}, "checks_against_measurements": ["On 13 measured peak cross sections of main-group molecules (etchants, CO2 and halides of Si, Ga, Ge and Sn), BEB on Hartree–Fock's levels is off by a mean of 1.54 Å² (20.6%), and it misses the limits that were set beforehand (20% in values, 50% in their differences, and 85% of those with the right sign). Its mean signed error is -9.8%, and its largest is 3.71 Å². Its differences between related molecules are 38% off, and 10 of the 11 that are clearly not zero have the right sign. On those 13, BEB on G₀W₀'s levels is off by 22.7%, and misses the limits too. On 7 more (alcohols, oxides of nitrogen and C2H2), which are too few to judge, the two are off by 12.5% and 20.6%, or 16.1% and 19.5% with a rough value for SiMe4.", "The rates, and the cross sections away from the peak, aren't checked.", "On 240 measured photoelectron bands up to 20 eV, of 50 small closed-shell molecules with no metal (matched in order), G₀W₀ is off by a mean of 0.24 eV (1.6%) and at most 1.0 eV, which passes the limit of 3% that was set beforehand. On 58 measured first bands of closed shells, many with heavy atoms, G₀W₀ is off by a mean of 0.15 eV (1.3%) and at most 0.5 eV, which passes the limit of 3% that was set beforehand. Radicals' aren't checked.", "On 16 measured polarisabilities (of hydrides, halides, three metallocenes and OsO4), ωB97M-V is off by a mean of 0.31 Å³ (3.6%), which passes the limit of 6% that was set beforehand, as do its trends. It had no case like this one, so this counts as unchecked."], "vertical_ionisation_energy_eV": {"ωB97M-V": 11.73, "PBE0-D3(BJ)": 11.46, "r²SCAN-D4": 11.27, "B2GP-PLYP-D3(BJ)": 11.76, "CCSD(T)": 11.87}, "Hartree–Fock_orbitals_[binding_eV,kinetic_eV,electrons]": [[12.5, 25.8, 2, "moved to the ionisation energy"], [12.9, 23.8, 2], [13.5, 26.2, 2], [13.5, 31.1, 2], [14.8, 36.0, 2], [16.3, 47.3, 2], [17.2, 35.6, 2], [18.4, 42.1, 2], [21.6, 50.4, 2], [30.1, 15.6, 2], [31.1, 16.7, 2], [38.5, 71.8, 2], [210.6, 296.8, 2], [560.8, 794.3, 2]], "BEB_cross_section_Å²": {"12 eV": 0.0263, "15 eV": 0.725, "20 eV": 2.67, "30 eV": 5.66, "50 eV": 8.3, "70 eV": 8.96, "100 eV": 8.83, "200 eV": 7.09, "500 eV": 4.19, "1000 eV": 2.55}, "its_peak": {"eV": 78, "Å²": 9.0}, "BEB_rate_coefficient_for_Maxwellian_electrons_m³_per_s": {"kT = 2 eV": {"value": 9.7e-17, "with_the_methods'_highest_and_lowest_ionisation_energies": [9.3e-17, 1.1e-16]}, "kT = 3 eV": {"value": 1.1e-15, "with_the_methods'_highest_and_lowest_ionisation_energies": [1.1e-15, 1.2e-15]}, "kT = 5 eV": {"value": 9.1e-15, "with_the_methods'_highest_and_lowest_ionisation_energies": [8.9e-15, 9.5e-15]}, "kT = 10 eV": {"value": 5.5e-14, "with_the_methods'_highest_and_lowest_ionisation_energies": [5.4e-14, 5.6e-14]}}, "on_G₀W₀'s_levels": {"G₀W₀_levels_[binding_eV,kinetic_eV,electrons,make-up]": [[11.9, 26.5, 2, "98% Cl 3p"], [12.3, 24.2, 2, "99% Cl 3p"], [12.7, 37.4, 2, "64% Cl 3p, 34% O 2p"], [12.8, 28.6, 2, "87% Cl 3p"], [13.9, 40.8, 2, "58% Cl 3p, 29% O 2p"], [14.9, 41.4, 2, "53% O 2p, 23% B 2p"], [15.9, 38.4, 2, "44% Cl 3p, 34% O 2p"], [16.9, 34.5, 2, "51% Cl 3p"], [20.1, 50.9, 2, "64% O 2p"], [25.7, 15.8, 2, "78% Cl 3s, 21% B 2p"], [26.4, 17.3, 2, "74% Cl 3s"], [33.3, 72.2, 2, "68% O 2s"], [189.8, 296.4, 2, "99% B 1s", "DFT's"], [524.3, 793.8, 2, "100% O 1s", "DFT's"]], "BEB_cross_section_Å²": {"12 eV": 0.00723, "15 eV": 0.931, "20 eV": 3.15, "30 eV": 6.43, "50 eV": 9.27, "70 eV": 9.92, "100 eV": 9.71, "200 eV": 7.74, "500 eV": 4.55, "1000 eV": 2.76}, "its_peak": {"eV": 76, "Å²": 9.94}, "BEB_rate_coefficient_for_Maxwellian_electrons_m³_per_s": {"kT = 2 eV": 1.2e-16, "kT = 3 eV": 1.3e-15, "kT = 5 eV": 1.1e-14, "kT = 10 eV": 6.3e-14}, "agreement": "Its first level, at 11.92 eV, is 2% above ωB97M-V's vertical ionisation energy. Its peak is 10% above that on Hartree–Fock's levels, and its rate at kT = 3 eV is 21% above theirs."}, "in_ωB97M-V": {"dipole_moment_D": 1.74, "mean_polarisability_Å³": 6.91}, "atoms_in_ωB97X-D3(BJ)_Å": "B 0.000 0.000 0.000; Cl 0.397 -1.696 -0.147; Cl -0.413 0.929 -1.442; O 0.016 0.571 1.218; H -0.216 1.505 1.205", "run_times": ["ωB97X-D3(BJ) relaxations of a neutral species, with its vibrations, and its single points in four functionals and with spin–orbit coupling, and its ions at that structure, its Hartree–Fock orbitals and its dipole in small fields, in PySCF (5 atoms): 107 s on 4 vCPUs (AMD EPYC).", "ωB97X-D3(BJ) single points of a neutral and its cation, with the neutral's Hartree–Fock orbitals and G0W0 levels, in PySCF (5 atoms): 32 s on 4 vCPUs (AMD EPYC)."]}